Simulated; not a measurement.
{"formula": "BaMgIn2Ge", "space_group": "Imm2", "property": "electric field gradients and quadrupole couplings", "method": {"name": "r²SCAN", "program": "dft", "known_error": "In our tests on 74 crystals, 83 quadrupole couplings of various elements lay typically 10% from the measured ones, and within 25% four times in five, though small ones can be far off."}, "notes": ["The gradients are for atoms at rest. Vzz is the tensor's principal value of largest size. A coupling is the size of eQVzz/h, for the isotope's tabulated quadrupole moment Q (Stone, IAEA, INDC(NDS)-0833, 2021). A site's number counts its element's sites in the structure's order.", "Spin–orbit coupling is left out, which can move the gradients at and beside In. In our tests it moved some heavy elements' by next to nothing, and Bi's in Bi₂Se₃ by over half."], "caution": "Some of these results are doubtful; see the notes after them.", "values": {"sites": {"Ba": {"Vzz_1e21_V_per_m2": 4.88, "asymmetry": 0.43, "isotope": "137Ba", "quadrupole_coupling_size_MHz": 27.8, "highest_NQR_line_MHz": 14.3}, "Mg": {"Vzz_1e21_V_per_m2": -0.83, "asymmetry": 0.18, "isotope": "25Mg", "quadrupole_coupling_size_MHz": 3.99, "highest_NQR_line_MHz": 1.19}, "In1": {"Vzz_1e21_V_per_m2": -8.08, "asymmetry": 0.2, "Vzz_axis": "along b", "isotope": "115In", "quadrupole_coupling_size_MHz": 151, "highest_NQR_line_MHz": 25.1}, "In2": {"Vzz_1e21_V_per_m2": 7.63, "asymmetry": 0.18, "Vzz_axis": "along b", "isotope": "115In", "quadrupole_coupling_size_MHz": 142, "highest_NQR_line_MHz": 23.7}, "Ge": {"Vzz_1e21_V_per_m2": -11.1, "asymmetry": 0.17, "isotope": "73Ge", "quadrupole_coupling_size_MHz": 52.6, "highest_NQR_line_MHz": 8.74}}}, "structure": {"cell": {"a": 4.786, "b": 4.841, "c": 11.89}, "sites": [["Ba", "2a", 0, 0, 0], ["Mg", "2b", 0, 0.5, 0.239], ["In", "2a", 0, 0, 0.3808], ["In", "2b", 0, 0.5, 0.7431], ["Ge", "2a", 0, 0, 0.6101]], "relaxed_in": "r²SCAN", "starting_structure": "a calculated one from the Alexandria database"}, "ground_state": {"method": "r²SCAN", "program": "dft", "energy_above_hull_meV_per_atom": 60, "magnetic_order": "none"}, "notes_on_the_results": {"notes": ["By Löwdin's projections, In1's p orbital along the axis of Vzz holds 1.05 electrons, and the two across it 0.75 each on average; In2's p orbital along the axis of Vzz holds 0.67 electrons, and the two across it 0.75 each on average. These counts move charge from anions to cations, so they compare only between sites with like neighbours, and to about 0.03 electron. In our tests such counts followed large changes of a gradient, but not always those of about 10%.", "At Ba, Mg and Ge, a coarser mesh of k-points may change the gradient by up to a quarter, or by 0.04 × 10²¹ V/m² where it is small."]}, "run_times": {"this_property": ["r²SCAN single point with electric field gradients (5 atoms, 3,087 k-points): 21 s on 16 vCPUs (AMD EPYC).", "r²SCAN single point with electric field gradients (5 atoms, 1,600 k-points): 55 s on 4 vCPUs (AMD EPYC).", "r²SCAN single point (5 atoms, 768 k-points): 40 s on 4 vCPUs (AMD EPYC).", "Together these used 12 vCPU-minutes."]}}